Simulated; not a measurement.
{"formula": "Hf4NbC5", "space_group": "R-3m", "property": "Bader charges", "method": {"name": "r²SCAN, with Bader's analysis of the density", "program": "our DFT code", "known_error": "In our tests on over 100 crystals, our DFT code's and VASP's mean charges of an element differed by 0.01 e in the median, and by about 0.3 e at most, in perchlorates, where our DFT code's match a calculation with all the electrons."}, "notes": ["Sites are numbered by element in the order of the structure's list, and are given only where an element's atoms differ by 0.05 e or more.", "A Bader charge is not an oxidation state: in a salt it's usually smaller, and in an alloy it also counts how the atoms share the space.", "Our own script averages the atoms' charges, and gives any maximum of the density on a bond between two like atoms of a non-metal or metalloid to those atoms.", "Electrons between the atoms, as in an electride, count as an atom's unless the density has a maximum there.", "The values leave out spin–orbit coupling.", "The remaining notes are on the crystal's structure and ground state.", "Another structure of this formula, one from Alexandria in space group I4/m, lies 5 meV per atom below the crystal."], "values": {"mean_charges_e": {"Hf": 2.06, "Nb": 1.88, "C": -2.02}, "charges_of_unlike_sites_e": {"C1": -2.08, "C2": -2.08, "C3": -1.93}, "mean_basin_volumes_Å3": {"Hf": 11.0, "Nb": 11.2, "C": 13.4}}, "structure": {"cell": {"a": 3.256, "c": 39.907}, "sites": [["Hf", "6c", 0, 0, 0.2003], ["Hf", "6c", 0, 0, 0.3992], ["Nb", "3a", 0, 0, 0], ["C", "3b", 0, 0, 0.5], ["C", "6c", 0, 0, 0.0992], ["C", "6c", 0, 0, 0.3015]], "relaxed_in": "r²SCAN", "starting_structure": "a calculated one, made by putting other elements into a structure from the Materials Project or the Crystallography Open Database and relaxing it with the learned potential PET-OMat"}, "ground_state": {"method": "r²SCAN", "program": "our DFT code", "energy_above_hull_meV_per_atom": 7, "magnetic_order": "none"}, "run_times": {"this_property": ["Our DFT code, r²SCAN single point with Bader charges (10 atoms, 675 k-points): 18 s on 4 vCPUs (AMD EPYC)."]}}